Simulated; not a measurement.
{"material": "amorphous Zr₀.₈Si₀.₂O₂ on GaN", "family": "amorphous insulators on GaN and silicon carbide", "design": {"channel": "GaN", "host": "Zr", "guest": "Si", "share": 0.2, "nitrogen": 0}, "what": "one periodic stack of amorphous Zr₀.₈Si₀.₂O₂ and GaN(0001), with two interfaces", "formula": "Ga120Zr28H18N120O79Si7", "method": "Quenched from the melt with the learned potential PET-MAD, and partly relaxed in r²SCAN with the channel's inner planes held. The barriers use this stack's line-up, HSE06 edges for the channel, and dielectric-dependent PBE0 edges for the vibrating glass. The channel is two mirrored halves, whose backs are capped with hydrogen and face each other across a gap.", "check_against_measurements": {"summary": "Barriers for holes were compared with 18 photoemission values from three groups, mostly of simple oxides on GaN. A change of insulator within one group's values was 0.63 eV off, against 1.03 eV for predicting no change, but among the metal oxides alone it was hardly better than predicting no change. Barriers for electrons failed the same check (1.6 eV off, no better than no change), and oxynitrides, the interface's own dipole and the other properties are unchecked.", "properties": {"barrier for holes": {"bar": "missed, with an error in a change of 0.63 eV, where 0.5 was allowed and predicting no change gives 1.03", "least_change_taken_as_resolved": "0.65 eV"}}, "failed": {"barrier for electrons": "an error in a change of 1.63 eV, against a bar of 0.50 and 1.60 for predicting no change"}}, "known_limit": "Against 12 measured cases on GaN and SiC, ten of this method's conduction edges were within about 0.8 eV, as often high as low. MgO's was about 3 eV too low, and that of an oxide of Al and Ti 1.5 eV too high. So a change in the barrier for electrons between insulators was no better than predicting none.", "caveats": ["By our own rule, a cell is partly crystallised if its cations' strongest Bragg peak is over half a perfect crystal's. Glassy ones have 0.15 to 0.4 of it, and some lie between.", "The hybrid's gaps of these glasses can miss those of real films by about 2 eV either way. Silica's is 9.9 eV against a measured 8.9 (Afanas'ev and Stesmans, 2000), and MgO's barriers on GaN are 2.3 eV for holes and 0.1 for electrons, against a measured 1.2 and 2.8 (Supardan and colleagues, 2019)."], "against_photoemission": "This very pair wasn't compared. In the check's ZrO₂ on GaN, the insulator's conduction edge over the channel's valence edge is 0.32 eV below one group's measured value, and the barrier for holes is 0.75 eV above one group's measured value. This design may miss by another amount.", "quench_ps": 13.8, "partly_crystallised": false, "strongest_bragg_peak_of_the_cations": 0.361, "barriers_ev": {"electrons": 1.968, "holes": 0.979}, "r2scan_gap_at_one_k_point_ev": 2.266, "largest_force_left_ev_angstrom": 0.058, "structure_from_learned_potential": {"lattice_angstrom": [[9.567, 5.524, 0.0], [-9.567, 5.524, 0.0], [0.0, 0.0, 44.741]], "sites_fractional": [["Ga", 0.9995, 0.4933, 0.6247], ["Ga", 0.1669, 0.8321, 0.6291], ["Ga", 0.9986, 0.9967, 0.6265], ["Ga", 0.1675, 0.3302, 0.6263], ["Ga", 0.3345, 0.6652, 0.6286], ["Ga", 0.3348, 0.1637, 0.6263], ["Ga", 0.4997, 0.4962, 0.6259], ["Ga", 0.6676, 0.8291, 0.6284], ["Ga", 0.497, 0.9941, 0.6276], ["Ga", 0.6701, 0.3333, 0.6266], ["Ga", 0.836, 0.6626, 0.6261], ["Ga", 0.8309, 0.1624, 0.6269], ["N", 0.1677, 0.6654, 0.6142], ["N", 0.3326, 0.9958, 0.6127], ["N", 0.1669, 0.1629, 0.6126], ["N", 0.3334, 0.4994, 0.6128], ["N", 0.5018, 0.8299, 0.6133], ["N", 0.5018, 0.3306, 0.6126], ["N", 0.6682, 0.6639, 0.6131], ["N", 0.8315, 0.9956, 0.6131], ["N", 0.6636, 0.1629, 0.6133], ["N", 0.8343, 0.4962, 0.6109], ["N", 0.0021, 0.8314, 0.6128], ["N", 0.9986, 0.3266, 0.6117], ["Ga", 0.1674, 0.6673, 0.5697], ["Ga", 0.3332, 0.9991, 0.5693], ["Ga", 0.1666, 0.1662, 0.569], ["Ga", 0.3332, 0.5004, 0.5692], ["Ga", 0.5005, 0.8328, 0.5696], ["Ga", 0.5005, 0.3329, 0.5689], ["Ga", 0.6671, 0.6668, 0.5693], ["Ga", 0.8328, 0.9992, 0.5693], ["Ga", 0.6661, 0.1661, 0.5694], ["Ga", 0.8331, 0.4994, 0.5683], ["Ga", 0.0009, 0.8331, 0.5693], ["Ga", 0.9996, 0.3321, 0.5686], ["N", 0.0, 0.5, 0.5548], ["N", 0.1667, 0.8333, 0.5548], ["N", 0.0, 0.0, 0.5548], ["N", 0.1667, 0.3333, 0.5548], ["N", 0.3333, 0.6667, 0.5548], ["N", 0.3333, 0.1667, 0.5548], ["N", 0.5, 0.5, 0.5548], ["N", 0.6667, 0.8333, 0.5548], ["N", 0.5, 0.0, 0.5548], ["N", 0.6667, 0.3333, 0.5548], ["N", 0.8333, 0.6667, 0.5548], ["N", 0.8333, 0.1667, 0.5548], ["Ga", 0.0, 0.5, 0.511], ["Ga", 0.1667, 0.8333, 0.511], ["Ga", 0.0, 0.0, 0.511], ["Ga", 0.1667, 0.3333, 0.511], ["Ga", 0.3333, 0.6667, 0.511], ["Ga", 0.3333, 0.1667, 0.511], ["Ga", 0.5, 0.5, 0.511], ["Ga", 0.6667, 0.8333, 0.511], ["Ga", 0.5, 0.0, 0.511], ["Ga", 0.6667, 0.3333, 0.511], ["Ga", 0.8333, 0.6667, 0.511], ["Ga", 0.8333, 0.1667, 0.511], ["N", 0.1667, 0.6667, 0.4967], ["N", 0.3333, 1.0, 0.4967], ["N", 0.1667, 0.1667, 0.4967], ["N", 0.3333, 0.5, 0.4967], ["N", 0.5, 0.8333, 0.4967], ["N", 0.5, 0.3333, 0.4967], ["N", 0.6667, 0.6667, 0.4967], ["N", 0.8333, 1.0, 0.4967], ["N", 0.6667, 0.1667, 0.4967], ["N", 0.8333, 0.5, 0.4967], ["N", 0.0, 0.8333, 0.4967], ["N", 1.0, 0.3333, 0.4967], ["Ga", 0.1667, 0.6667, 0.453], ["Ga", 0.3333, 1.0, 0.453], ["Ga", 0.1667, 0.1667, 0.453], ["Ga", 0.3333, 0.5, 0.453], ["Ga", 0.5, 0.8333, 0.453], ["Ga", 0.5, 0.3333, 0.453], ["Ga", 0.6667, 0.6667, 0.453], ["Ga", 0.8333, 1.0, 0.453], ["Ga", 0.6667, 0.1667, 0.453], ["Ga", 0.8333, 0.5, 0.453], ["Ga", 0.0, 0.8333, 0.453], ["Ga", 1.0, 0.3333, 0.453], ["N", 0.0, 0.5, 0.4387], ["N", 0.1667, 0.8333, 0.4387], ["N", 0.0, 0.0, 0.4387], ["N", 0.1667, 0.3333, 0.4387], ["N", 0.3333, 0.6667, 0.4387], ["N", 0.3333, 0.1667, 0.4387], ["N", 0.5, 0.5, 0.4387], ["N", 0.6667, 0.8333, 0.4387], ["N", 0.5, 0.0, 0.4387], ["N", 0.6667, 0.3333, 0.4387], ["N", 0.8333, 0.6667, 0.4387], ["N", 0.8333, 0.1667, 0.4387], ["Ga", 0.0, 0.5, 0.3949], ["Ga", 0.1667, 0.8333, 0.3949], ["Ga", 0.0, 0.0, 0.3949], ["Ga", 0.1667, 0.3333, 0.3949], ["Ga", 0.3333, 0.6667, 0.3949], ["Ga", 0.3333, 0.1667, 0.3949], ["Ga", 0.5, 0.5, 0.3949], ["Ga", 0.6667, 0.8333, 0.3949], ["Ga", 0.5, 0.0, 0.3949], ["Ga", 0.6667, 0.3333, 0.3949], ["Ga", 0.8333, 0.6667, 0.3949], ["Ga", 0.8333, 0.1667, 0.3949], ["N", 0.1667, 0.6667, 0.3806], ["N", 0.3333, 1.0, 0.3806], ["N", 0.1667, 0.1667, 0.3806], ["N", 0.3333, 0.5, 0.3806], ["N", 0.5, 0.8333, 0.3806], ["N", 0.5, 0.3333, 0.3806], ["N", 0.6667, 0.6667, 0.3806], ["N", 0.8333, 1.0, 0.3806], ["N", 0.6667, 0.1667, 0.3806], ["N", 0.8333, 0.5, 0.3806], ["N", 0.0, 0.8333, 0.3806], ["N", 1.0, 0.3333, 0.3806], ["H", 0.3333, 1.0, 0.3578], ["H", 0.1667, 0.1667, 0.3578], ["H", 0.3333, 0.5, 0.3578], ["H", 0.5, 0.8333, 0.3578], ["H", 0.6667, 0.6667, 0.3578], ["H", 0.6667, 0.1667, 0.3578], ["H", 0.8333, 0.5, 0.3578], ["H", 0.0, 0.8333, 0.3578], ["H", 1.0, 0.3333, 0.3578], ["Ga", 0.9926, 0.4972, 0.0003], ["Ga", 0.1653, 0.8351, 0.0072], ["Ga", 0.0044, 0.0027, 0.0005], ["Ga", 0.1589, 0.3328, 0.0006], ["Ga", 0.3291, 0.6648, 0.9998], ["Ga", 0.332, 0.1762, 0.998], ["Ga", 0.4978, 0.5024, 0.001], ["Ga", 0.6652, 0.8331, 0.0015], ["Ga", 0.4974, 0.0009, 0.9998], ["Ga", 0.6582, 0.3326, 0.9978], ["Ga", 0.8294, 0.667, 0.9994], ["Ga", 0.8279, 0.1657, 0.9983], ["N", 0.1641, 0.6668, 0.0144], ["N", 0.3307, 0.0068, 0.0132], ["N", 0.1664, 0.1699, 0.0144], ["N", 0.3276, 0.4993, 0.0143], ["N", 0.4961, 0.8314, 0.0144], ["N", 0.4956, 0.3337, 0.0152], ["N", 0.6649, 0.6676, 0.0152], ["N", 0.8347, 0.0011, 0.0137], ["N", 0.6622, 0.1679, 0.0135], ["N", 0.8268, 0.4991, 0.0131], ["N", 0.9982, 0.8336, 0.0153], ["N", 0.9923, 0.331, 0.0148], ["Ga", 0.1666, 0.6651, 0.0588], ["Ga", 0.335, 0.0032, 0.0582], ["Ga", 0.1675, 0.1674, 0.0579], ["Ga", 0.3329, 0.4997, 0.0579], ["Ga", 0.4996, 0.8328, 0.058], ["Ga", 0.4998, 0.3332, 0.058], ["Ga", 0.6664, 0.6666, 0.0583], ["Ga", 0.8337, 0.0009, 0.0576], ["Ga", 0.6669, 0.1677, 0.0572], ["Ga", 0.8316, 0.4993, 0.0573], ["Ga", 0.9981, 0.8332, 0.059], ["Ga", 0.9986, 0.3322, 0.058], ["N", 0.0, 0.5, 0.0724], ["N", 0.1667, 0.8333, 0.0724], ["N", 0.0, 0.0, 0.0724], ["N", 0.1667, 0.3333, 0.0724], ["N", 0.3333, 0.6667, 0.0724], ["N", 0.3333, 0.1667, 0.0724], ["N", 0.5, 0.5, 0.0724], ["N", 0.6667, 0.8333, 0.0724], ["N", 0.5, 0.0, 0.0724], ["N", 0.6667, 0.3333, 0.0724], ["N", 0.8333, 0.6667, 0.0724], ["N", 0.8333, 0.1667, 0.0724], ["Ga", 0.0, 0.5, 0.1161], ["Ga", 0.1667, 0.8333, 0.1161], ["Ga", 0.0, 0.0, 0.1161], ["Ga", 0.1667, 0.3333, 0.1161], ["Ga", 0.3333, 0.6667, 0.1161], ["Ga", 0.3333, 0.1667, 0.1161], ["Ga", 0.5, 0.5, 0.1161], ["Ga", 0.6667, 0.8333, 0.1161], ["Ga", 0.5, 0.0, 0.1161], ["Ga", 0.6667, 0.3333, 0.1161], ["Ga", 0.8333, 0.6667, 0.1161], ["Ga", 0.8333, 0.1667, 0.1161], ["N", 0.1667, 0.6667, 0.1304], ["N", 0.3333, 1.0, 0.1304], ["N", 0.1667, 0.1667, 0.1304], ["N", 0.3333, 0.5, 0.1304], ["N", 0.5, 0.8333, 0.1304], ["N", 0.5, 0.3333, 0.1304], ["N", 0.6667, 0.6667, 0.1304], ["N", 0.8333, 1.0, 0.1304], ["N", 0.6667, 0.1667, 0.1304], ["N", 0.8333, 0.5, 0.1304], ["N", 0.0, 0.8333, 0.1304], ["N", 1.0, 0.3333, 0.1304], ["Ga", 0.1667, 0.6667, 0.1741], ["Ga", 0.3333, 1.0, 0.1741], ["Ga", 0.1667, 0.1667, 0.1741], ["Ga", 0.3333, 0.5, 0.1741], ["Ga", 0.5, 0.8333, 0.1741], ["Ga", 0.5, 0.3333, 0.1741], ["Ga", 0.6667, 0.6667, 0.1741], ["Ga", 0.8333, 1.0, 0.1741], ["Ga", 0.6667, 0.1667, 0.1741], ["Ga", 0.8333, 0.5, 0.1741], ["Ga", 0.0, 0.8333, 0.1741], ["Ga", 1.0, 0.3333, 0.1741], ["N", 0.0, 0.5, 0.1885], ["N", 0.1667, 0.8333, 0.1885], ["N", 0.0, 0.0, 0.1885], ["N", 0.1667, 0.3333, 0.1885], ["N", 0.3333, 0.6667, 0.1885], ["N", 0.3333, 0.1667, 0.1885], ["N", 0.5, 0.5, 0.1885], ["N", 0.6667, 0.8333, 0.1885], ["N", 0.5, 0.0, 0.1885], ["N", 0.6667, 0.3333, 0.1885], ["N", 0.8333, 0.6667, 0.1885], ["N", 0.8333, 0.1667, 0.1885], ["Ga", 0.0, 0.5, 0.2322], ["Ga", 0.1667, 0.8333, 0.2322], ["Ga", 0.0, 0.0, 0.2322], ["Ga", 0.1667, 0.3333, 0.2322], ["Ga", 0.3333, 0.6667, 0.2322], ["Ga", 0.3333, 0.1667, 0.2322], ["Ga", 0.5, 0.5, 0.2322], ["Ga", 0.6667, 0.8333, 0.2322], ["Ga", 0.5, 0.0, 0.2322], ["Ga", 0.6667, 0.3333, 0.2322], ["Ga", 0.8333, 0.6667, 0.2322], ["Ga", 0.8333, 0.1667, 0.2322], ["N", 0.1667, 0.6667, 0.2465], ["N", 0.3333, 1.0, 0.2465], ["N", 0.1667, 0.1667, 0.2465], ["N", 0.3333, 0.5, 0.2465], ["N", 0.5, 0.8333, 0.2465], ["N", 0.5, 0.3333, 0.2465], ["N", 0.6667, 0.6667, 0.2465], ["N", 0.8333, 1.0, 0.2465], ["N", 0.6667, 0.1667, 0.2465], ["N", 0.8333, 0.5, 0.2465], ["N", 0.0, 0.8333, 0.2465], ["N", 1.0, 0.3333, 0.2465], ["H", 0.3333, 1.0, 0.2693], ["H", 0.1667, 0.1667, 0.2693], ["H", 0.3333, 0.5, 0.2693], ["H", 0.5, 0.8333, 0.2693], ["H", 0.6667, 0.6667, 0.2693], ["H", 0.6667, 0.1667, 0.2693], ["H", 0.8333, 0.5, 0.2693], ["H", 0.0, 0.8333, 0.2693], ["H", 1.0, 0.3333, 0.2693], ["O", 0.399, 0.4058, 0.8424], ["Zr", 0.3155, 0.8653, 0.8151], ["Zr", 0.0604, 0.7942, 0.754], ["O", 0.5194, 0.6898, 0.9047], ["Zr", 0.441, 0.095, 0.7594], ["O", 0.9683, 0.1253, 0.7147], ["Zr", 0.148, 0.1834, 0.929], ["O", 0.6738, 0.1814, 0.767], ["O", 0.4066, 0.7113, 0.7253], ["O", 0.1654, 0.4058, 0.796], ["O", 0.4943, 0.147, 0.8081], ["O", 0.4865, 0.4854, 0.6672], ["O", 0.2374, 0.3892, 0.9063], ["Si", 0.8402, 0.8421, 0.8619], ["Zr", 0.4662, 0.3166, 0.8097], ["O", 0.7758, 0.7119, 0.8401], ["O", 0.6941, 0.3583, 0.6686], ["O", 0.1034, 0.1817, 0.829], ["Si", 0.2139, 0.7451, 0.8842], ["O", 0.7153, 0.9907, 0.7234], ["O", 0.8813, 0.5273, 0.8439], ["Zr", 0.4955, 0.6439, 0.6949], ["O", 0.6616, 0.7372, 0.7278], ["Si", 0.497, 0.3613, 0.9449], ["O", 0.6632, 0.9944, 0.9104], ["O", 0.2755, 0.1985, 0.7208], ["O", 0.7341, 0.989, 0.7808], ["O", 0.6709, 0.8085, 0.6704], ["O", 0.0458, 0.6589, 0.7888], ["Zr", 0.8881, 0.3774, 0.8659], ["O", 0.8566, 0.639, 0.6657], ["O", 0.2317, 0.9312, 0.7812], ["Zr", 0.1102, 0.0342, 0.8045], ["O", 0.7282, 0.221, 0.8475], ["O", 0.8731, 0.2851, 0.9073], ["O", 0.2928, 0.177, 0.7833], ["O", 0.8934, 0.5183, 0.7136], ["O", 0.3359, 0.1655, 0.6676], ["O", 0.4542, 0.657, 0.8507], ["Si", 0.1552, 0.975, 0.8706], ["O", 0.2232, 0.7334, 0.8487], ["O", 0.1899, 0.8574, 0.6708], ["Si", 0.8481, 0.5002, 0.6795], ["O", 0.0499, 0.3749, 0.8488], ["O", 0.0476, 0.1359, 0.7699], ["O", 0.5067, 0.9365, 0.8382], ["O", 0.6654, 0.8358, 0.9594], ["O", 0.0141, 0.5016, 0.9604], ["O", 0.8221, 0.2607, 0.7198], ["Zr", 0.1464, 0.4929, 0.9347], ["O", 0.007, 0.9336, 0.8533], ["Zr", 0.3865, 0.5705, 0.8105], ["Zr", 0.1157, 0.5418, 0.7677], ["Zr", 0.8374, 0.9161, 0.7025], ["O", 0.9915, 0.9783, 0.668], ["Zr", 0.5605, 0.8475, 0.8708], ["O", 0.8951, 0.2103, 0.8049], ["O", 0.6388, 0.5003, 0.8051], ["O", 0.3187, 0.6496, 0.9571], ["O", 0.8074, 0.592, 0.7635], ["O", 0.8473, 0.7152, 0.9603], ["O", 0.1916, 0.0988, 0.8941], ["O", 0.134, 0.3218, 0.9594], ["Zr", 0.0047, 0.3064, 0.6937], ["O", 0.8348, 0.8007, 0.8968], ["O", 0.1162, 0.3861, 0.7353], ["O", 0.2484, 0.9474, 0.7257], ["Zr", 0.2313, 0.2972, 0.7537], ["Zr", 0.3135, 0.8136, 0.703], ["O", 0.8179, 0.1526, 0.6683], ["Zr", 0.6425, 0.1047, 0.6981], ["Si", 0.812, 0.1334, 0.9232], ["Zr", 0.4692, 0.3354, 0.6989], ["O", 0.965, 0.8427, 0.7905], ["O", 0.5428, 0.3236, 0.7637], ["Zr", 0.5666, 0.853, 0.7551], ["O", 0.7948, 0.1452, 0.9586], ["O", 0.1564, 0.6874, 0.7341], ["Zr", 0.1677, 0.0163, 0.6936], ["O", 0.9329, 0.0864, 0.9183], ["O", 0.4914, 0.9802, 0.6689], ["O", 0.1496, 0.3269, 0.6666], ["O", 0.6474, 0.4798, 0.7182], ["O", 0.1181, 0.5906, 0.8987], ["O", 0.0351, 0.0077, 0.9592], ["O", 0.9167, 0.3959, 0.7684], ["Zr", 0.4233, 0.4919, 0.8853], ["O", 0.2955, 0.677, 0.7948], ["O", 0.3738, 0.8197, 0.8985], ["Zr", 0.6006, 0.5525, 0.7575], ["Zr", 0.4929, 0.8291, 0.9372], ["O", 0.474, 0.9384, 0.7822], ["Zr", 0.6621, 0.1008, 0.8107], ["Zr", 0.8511, 0.6295, 0.811], ["O", 0.4975, 0.3873, 0.909], ["Zr", 0.8737, 0.1662, 0.7574], ["O", 0.9683, 0.4629, 0.6658], ["O", 0.4611, 0.9548, 0.9608], ["O", 0.5496, 0.2091, 0.7168], ["O", 0.9825, 0.8787, 0.7221], ["O", 0.4799, 0.9631, 0.7277], ["O", 0.3997, 0.433, 0.781], ["Si", 0.0497, 0.2871, 0.82], ["O", 0.5027, 0.4962, 0.9607], ["O", 0.4176, 0.4679, 0.7242], ["O", 0.1485, 0.8471, 0.8899], ["O", 0.5497, 0.6931, 0.7826], ["Zr", 0.8438, 0.8613, 0.9379], ["O", 0.7556, 0.9254, 0.8568], ["O", 0.2447, 0.0039, 0.8394], ["Zr", 0.75, 0.3846, 0.744], ["O", 0.6127, 0.3265, 0.9581], ["O", 0.351, 0.6805, 0.6703], ["O", 0.3365, 0.2221, 0.9557]]}, "structure_after_r2scan": {"lattice_angstrom": [[9.567, 5.524, 0.0], [-9.567, 5.524, 0.0], [0.0, 0.0, 44.741]], "sites_fractional": [["Ga", 0.0015, 0.4948, 0.6246], ["Ga", 0.1694, 0.8341, 0.6293], ["Ga", 0.0012, 0.9986, 0.6266], ["Ga", 0.1693, 0.3321, 0.6264], ["Ga", 0.3371, 0.667, 0.6289], ["Ga", 0.3374, 0.1659, 0.6264], ["Ga", 0.5019, 0.4981, 0.6261], ["Ga", 0.6701, 0.8311, 0.6285], ["Ga", 0.4996, 0.9961, 0.6279], ["Ga", 0.6722, 0.3353, 0.6266], ["Ga", 0.8383, 0.6646, 0.626], ["Ga", 0.8335, 0.1644, 0.6273], ["N", 0.1699, 0.6671, 0.6143], ["N", 0.3352, 0.9978, 0.6129], ["N", 0.1692, 0.1649, 0.6127], ["N", 0.3358, 0.5012, 0.6129], ["N", 0.5041, 0.8319, 0.6134], ["N", 0.504, 0.3327, 0.6127], ["N", 0.6703, 0.6656, 0.6131], ["N", 0.8339, 0.9975, 0.6133], ["N", 0.6662, 0.165, 0.6135], ["N", 0.8362, 0.4978, 0.6108], ["N", 0.0044, 0.8333, 0.6129], ["N", 0.0005, 0.3281, 0.6117], ["Ga", 0.1678, 0.6677, 0.5698], ["Ga", 0.3335, 0.9994, 0.5694], ["Ga", 0.1669, 0.1664, 0.5692], ["Ga", 0.3334, 0.5007, 0.5693], ["Ga", 0.5008, 0.8332, 0.5697], ["Ga", 0.5007, 0.3333, 0.569], ["Ga", 0.6674, 0.667, 0.5694], ["Ga", 0.8331, 0.9995, 0.5695], ["Ga", 0.6664, 0.1663, 0.5696], ["Ga", 0.8333, 0.4996, 0.5683], ["Ga", 0.0012, 0.8334, 0.5694], ["Ga", 0.9997, 0.3321, 0.5687], ["N", 0.0, 0.5, 0.5548], ["N", 0.1667, 0.8333, 0.5548], ["N", 0.0, 0.0, 0.5548], ["N", 0.1667, 0.3333, 0.5548], ["N", 0.3333, 0.6667, 0.5548], ["N", 0.3333, 0.1667, 0.5548], ["N", 0.5, 0.5, 0.5548], ["N", 0.6667, 0.8333, 0.5548], ["N", 0.5, 0.0, 0.5548], ["N", 0.6667, 0.3333, 0.5548], ["N", 0.8333, 0.6667, 0.5548], ["N", 0.8333, 0.1667, 0.5548], ["Ga", 0.0, 0.5, 0.511], ["Ga", 0.1667, 0.8333, 0.511], ["Ga", 0.0, 0.0, 0.511], ["Ga", 0.1667, 0.3333, 0.511], ["Ga", 0.3333, 0.6667, 0.511], ["Ga", 0.3333, 0.1667, 0.511], ["Ga", 0.5, 0.5, 0.511], ["Ga", 0.6667, 0.8333, 0.511], ["Ga", 0.5, 0.0, 0.511], ["Ga", 0.6667, 0.3333, 0.511], ["Ga", 0.8333, 0.6667, 0.511], ["Ga", 0.8333, 0.1667, 0.511], ["N", 0.1667, 0.6667, 0.4967], ["N", 0.3333, 1.0, 0.4967], ["N", 0.1667, 0.1667, 0.4967], ["N", 0.3333, 0.5, 0.4967], ["N", 0.5, 0.8333, 0.4967], ["N", 0.5, 0.3333, 0.4967], ["N", 0.6667, 0.6667, 0.4967], ["N", 0.8333, 1.0, 0.4967], ["N", 0.6667, 0.1667, 0.4967], ["N", 0.8333, 0.5, 0.4967], ["N", 0.0, 0.8333, 0.4967], ["N", 1.0, 0.3333, 0.4967], ["Ga", 0.1667, 0.6667, 0.453], ["Ga", 0.3333, 1.0, 0.453], ["Ga", 0.1667, 0.1667, 0.453], ["Ga", 0.3333, 0.5, 0.453], ["Ga", 0.5, 0.8333, 0.453], ["Ga", 0.5, 0.3333, 0.453], ["Ga", 0.6667, 0.6667, 0.453], ["Ga", 0.8333, 1.0, 0.453], ["Ga", 0.6667, 0.1667, 0.453], ["Ga", 0.8333, 0.5, 0.453], ["Ga", 0.0, 0.8333, 0.453], ["Ga", 1.0, 0.3333, 0.453], ["N", 0.0, 0.5, 0.4387], ["N", 0.1667, 0.8333, 0.4387], ["N", 0.0, 0.0, 0.4387], ["N", 0.1667, 0.3333, 0.4387], ["N", 0.3333, 0.6667, 0.4387], ["N", 0.3333, 0.1667, 0.4387], ["N", 0.5, 0.5, 0.4387], ["N", 0.6667, 0.8333, 0.4387], ["N", 0.5, 0.0, 0.4387], ["N", 0.6667, 0.3333, 0.4387], ["N", 0.8333, 0.6667, 0.4387], ["N", 0.8333, 0.1667, 0.4387], ["Ga", 0.0, 0.5, 0.3949], ["Ga", 0.1667, 0.8333, 0.3949], ["Ga", 0.0, 0.0, 0.3949], ["Ga", 0.1667, 0.3333, 0.3949], ["Ga", 0.3333, 0.6667, 0.3949], ["Ga", 0.3333, 0.1667, 0.3949], ["Ga", 0.5, 0.5, 0.3949], ["Ga", 0.6667, 0.8333, 0.3949], ["Ga", 0.5, 0.0, 0.3949], ["Ga", 0.6667, 0.3333, 0.3949], ["Ga", 0.8333, 0.6667, 0.3949], ["Ga", 0.8333, 0.1667, 0.3949], ["N", 0.1667, 0.6667, 0.3806], ["N", 0.3333, 1.0, 0.3806], ["N", 0.1667, 0.1667, 0.3806], ["N", 0.3333, 0.5, 0.3806], ["N", 0.5, 0.8333, 0.3806], ["N", 0.5, 0.3333, 0.3806], ["N", 0.6667, 0.6667, 0.3806], ["N", 0.8333, 1.0, 0.3806], ["N", 0.6667, 0.1667, 0.3806], ["N", 0.8333, 0.5, 0.3806], ["N", 0.0, 0.8333, 0.3806], ["N", 1.0, 0.3333, 0.3806], ["H", 0.3333, 1.0, 0.3578], ["H", 0.1667, 0.1667, 0.3578], ["H", 0.3333, 0.5, 0.3578], ["H", 0.5, 0.8333, 0.3578], ["H", 0.6667, 0.6667, 0.3578], ["H", 0.6667, 0.1667, 0.3578], ["H", 0.8333, 0.5, 0.3578], ["H", 0.0, 0.8333, 0.3578], ["H", 1.0, 0.3333, 0.3578], ["Ga", 0.994, 0.4987, 0.0002], ["Ga", 0.1662, 0.8362, 0.0066], ["Ga", 0.0055, 0.0039, 0.0002], ["Ga", 0.16, 0.334, 0.0003], ["Ga", 0.3302, 0.6659, 0.9993], ["Ga", 0.3329, 0.1772, 0.998], ["Ga", 0.4985, 0.5033, 0.0012], ["Ga", 0.6665, 0.8345, 0.0012], ["Ga", 0.4983, 0.0017, 0.9997], ["Ga", 0.6592, 0.3335, 0.9977], ["Ga", 0.8304, 0.6684, 0.9992], ["Ga", 0.8292, 0.167, 0.9983], ["N", 0.1656, 0.6683, 0.0144], ["N", 0.3317, 0.0078, 0.0132], ["N", 0.1674, 0.1711, 0.0143], ["N", 0.3284, 0.5006, 0.0142], ["N", 0.4971, 0.8322, 0.0144], ["N", 0.4966, 0.3346, 0.0152], ["N", 0.6658, 0.6687, 0.0152], ["N", 0.836, 0.0025, 0.0136], ["N", 0.6634, 0.1689, 0.0134], ["N", 0.8279, 0.5002, 0.0131], ["N", 0.9994, 0.8348, 0.0152], ["N", 0.9936, 0.3323, 0.0147], ["Ga", 0.1668, 0.6653, 0.0586], ["Ga", 0.335, 0.0034, 0.0581], ["Ga", 0.1675, 0.1677, 0.0578], ["Ga", 0.3327, 0.4998, 0.0578], ["Ga", 0.4996, 0.8327, 0.0578], ["Ga", 0.4999, 0.3333, 0.0579], ["Ga", 0.6665, 0.6668, 0.0582], ["Ga", 0.8339, 0.001, 0.0575], ["Ga", 0.6669, 0.1679, 0.0571], ["Ga", 0.8317, 0.4995, 0.0571], ["Ga", 0.9982, 0.8333, 0.0588], ["Ga", 0.9987, 0.3324, 0.0578], ["N", 0.0, 0.5, 0.0724], ["N", 0.1667, 0.8333, 0.0724], ["N", 0.0, 0.0, 0.0724], ["N", 0.1667, 0.3333, 0.0724], ["N", 0.3333, 0.6667, 0.0724], ["N", 0.3333, 0.1667, 0.0724], ["N", 0.5, 0.5, 0.0724], ["N", 0.6667, 0.8333, 0.0724], ["N", 0.5, 0.0, 0.0724], ["N", 0.6667, 0.3333, 0.0724], ["N", 0.8333, 0.6667, 0.0724], ["N", 0.8333, 0.1667, 0.0724], ["Ga", 0.0, 0.5, 0.1161], ["Ga", 0.1667, 0.8333, 0.1161], ["Ga", 0.0, 0.0, 0.1161], ["Ga", 0.1667, 0.3333, 0.1161], ["Ga", 0.3333, 0.6667, 0.1161], ["Ga", 0.3333, 0.1667, 0.1161], ["Ga", 0.5, 0.5, 0.1161], ["Ga", 0.6667, 0.8333, 0.1161], ["Ga", 0.5, 0.0, 0.1161], ["Ga", 0.6667, 0.3333, 0.1161], ["Ga", 0.8333, 0.6667, 0.1161], ["Ga", 0.8333, 0.1667, 0.1161], ["N", 0.1667, 0.6667, 0.1304], ["N", 0.3333, 1.0, 0.1304], ["N", 0.1667, 0.1667, 0.1304], ["N", 0.3333, 0.5, 0.1304], ["N", 0.5, 0.8333, 0.1304], ["N", 0.5, 0.3333, 0.1304], ["N", 0.6667, 0.6667, 0.1304], ["N", 0.8333, 1.0, 0.1304], ["N", 0.6667, 0.1667, 0.1304], ["N", 0.8333, 0.5, 0.1304], ["N", 0.0, 0.8333, 0.1304], ["N", 1.0, 0.3333, 0.1304], ["Ga", 0.1667, 0.6667, 0.1741], ["Ga", 0.3333, 1.0, 0.1741], ["Ga", 0.1667, 0.1667, 0.1741], ["Ga", 0.3333, 0.5, 0.1741], ["Ga", 0.5, 0.8333, 0.1741], ["Ga", 0.5, 0.3333, 0.1741], ["Ga", 0.6667, 0.6667, 0.1741], ["Ga", 0.8333, 1.0, 0.1741], ["Ga", 0.6667, 0.1667, 0.1741], ["Ga", 0.8333, 0.5, 0.1741], ["Ga", 0.0, 0.8333, 0.1741], ["Ga", 1.0, 0.3333, 0.1741], ["N", 0.0, 0.5, 0.1885], ["N", 0.1667, 0.8333, 0.1885], ["N", 0.0, 0.0, 0.1885], ["N", 0.1667, 0.3333, 0.1885], ["N", 0.3333, 0.6667, 0.1885], ["N", 0.3333, 0.1667, 0.1885], ["N", 0.5, 0.5, 0.1885], ["N", 0.6667, 0.8333, 0.1885], ["N", 0.5, 0.0, 0.1885], ["N", 0.6667, 0.3333, 0.1885], ["N", 0.8333, 0.6667, 0.1885], ["N", 0.8333, 0.1667, 0.1885], ["Ga", 0.0, 0.5, 0.2322], ["Ga", 0.1667, 0.8333, 0.2322], ["Ga", 0.0, 0.0, 0.2322], ["Ga", 0.1667, 0.3333, 0.2322], ["Ga", 0.3333, 0.6667, 0.2322], ["Ga", 0.3333, 0.1667, 0.2322], ["Ga", 0.5, 0.5, 0.2322], ["Ga", 0.6667, 0.8333, 0.2322], ["Ga", 0.5, 0.0, 0.2322], ["Ga", 0.6667, 0.3333, 0.2322], ["Ga", 0.8333, 0.6667, 0.2322], ["Ga", 0.8333, 0.1667, 0.2322], ["N", 0.1667, 0.6667, 0.2465], ["N", 0.3333, 1.0, 0.2465], ["N", 0.1667, 0.1667, 0.2465], ["N", 0.3333, 0.5, 0.2465], ["N", 0.5, 0.8333, 0.2465], ["N", 0.5, 0.3333, 0.2465], ["N", 0.6667, 0.6667, 0.2465], ["N", 0.8333, 1.0, 0.2465], ["N", 0.6667, 0.1667, 0.2465], ["N", 0.8333, 0.5, 0.2465], ["N", 0.0, 0.8333, 0.2465], ["N", 1.0, 0.3333, 0.2465], ["H", 0.3333, 1.0, 0.2693], ["H", 0.1667, 0.1667, 0.2693], ["H", 0.3333, 0.5, 0.2693], ["H", 0.5, 0.8333, 0.2693], ["H", 0.6667, 0.6667, 0.2693], ["H", 0.6667, 0.1667, 0.2693], ["H", 0.8333, 0.5, 0.2693], ["H", 0.0, 0.8333, 0.2693], ["H", 1.0, 0.3333, 0.2693], ["O", 0.4105, 0.4142, 0.8432], ["Zr", 0.3262, 0.8773, 0.815], ["Zr", 0.0703, 0.8031, 0.7537], ["O", 0.5277, 0.6966, 0.9052], ["Zr", 0.451, 0.1048, 0.7596], ["O", 0.9767, 0.1326, 0.7149], ["Zr", 0.1522, 0.1879, 0.9285], ["O", 0.6833, 0.1916, 0.7676], ["O", 0.4153, 0.7188, 0.7255], ["O", 0.1759, 0.4155, 0.7964], ["O", 0.5036, 0.1563, 0.8086], ["O", 0.4933, 0.491, 0.6675], ["O", 0.2416, 0.3934, 0.9065], ["Si", 0.8489, 0.8488, 0.8619], ["Zr", 0.4767, 0.326, 0.8101], ["O", 0.7836, 0.7204, 0.8398], ["O", 0.6968, 0.3628, 0.6687], ["O", 0.1122, 0.1899, 0.8293], ["Si", 0.2212, 0.7502, 0.8836], ["O", 0.7228, 0.9957, 0.7237], ["O", 0.9004, 0.5453, 0.8445], ["Zr", 0.5028, 0.6495, 0.6951], ["O", 0.669, 0.7427, 0.7276], ["Si", 0.4979, 0.3629, 0.9451], ["O", 0.6687, 0.002, 0.9104], ["O", 0.2853, 0.2047, 0.7211], ["O", 0.7423, 0.9974, 0.7813], ["O", 0.6765, 0.8141, 0.6704], ["O", 0.0577, 0.6693, 0.7888], ["Zr", 0.9021, 0.3926, 0.8665], ["O", 0.8617, 0.6431, 0.6656], ["O", 0.2412, 0.9415, 0.7812], ["Zr", 0.1193, 0.0437, 0.8044], ["O", 0.7439, 0.2384, 0.8472], ["O", 0.887, 0.2936, 0.9079], ["O", 0.3027, 0.1874, 0.7836], ["O", 0.8992, 0.5206, 0.7133], ["O", 0.3419, 0.1714, 0.6676], ["O", 0.4626, 0.6646, 0.8511], ["Si", 0.1632, 0.9803, 0.8705], ["O", 0.2363, 0.7414, 0.8483], ["O", 0.196, 0.863, 0.6708], ["Si", 0.8519, 0.5036, 0.6793], ["O", 0.0602, 0.3847, 0.8489], ["O", 0.0583, 0.1448, 0.77], ["O", 0.5187, 0.9488, 0.8387], ["O", 0.668, 0.8398, 0.9595], ["O", 0.018, 0.5071, 0.9604], ["O", 0.8288, 0.2651, 0.7202], ["Zr", 0.1463, 0.494, 0.9341], ["O", 0.0156, 0.9409, 0.8533], ["Zr", 0.3969, 0.5814, 0.8105], ["Zr", 0.1264, 0.5514, 0.7676], ["Zr", 0.8443, 0.922, 0.7025], ["O", 0.9985, 0.9845, 0.6681], ["Zr", 0.5693, 0.8562, 0.8706], ["O", 0.9062, 0.2198, 0.8049], ["O", 0.6523, 0.5054, 0.8056], ["O", 0.3207, 0.6513, 0.9568], ["O", 0.8191, 0.6021, 0.7632], ["O", 0.847, 0.7168, 0.9603], ["O", 0.199, 0.1035, 0.8943], ["O", 0.1365, 0.325, 0.9593], ["Zr", 0.0111, 0.3136, 0.6943], ["O", 0.8438, 0.8047, 0.8967], ["O", 0.127, 0.3945, 0.7353], ["O", 0.2559, 0.9535, 0.7255], ["Zr", 0.2434, 0.3067, 0.7537], ["Zr", 0.3224, 0.8209, 0.703], ["O", 0.8233, 0.1566, 0.6686], ["Zr", 0.65, 0.1097, 0.6986], ["Si", 0.8188, 0.1392, 0.9231], ["Zr", 0.4788, 0.3415, 0.699], ["O", 0.9754, 0.8521, 0.7904], ["O", 0.5515, 0.3325, 0.7635], ["Zr", 0.5748, 0.86, 0.7556], ["O", 0.8005, 0.1502, 0.9585], ["O", 0.1631, 0.6936, 0.7338], ["Zr", 0.1754, 0.0231, 0.6937], ["O", 0.9371, 0.0894, 0.9181], ["O", 0.4983, 0.9866, 0.6692], ["O", 0.1534, 0.3332, 0.6666], ["O", 0.6566, 0.4871, 0.7181], ["O", 0.1235, 0.5954, 0.8981], ["O", 0.0367, 0.0098, 0.9591], ["O", 0.9278, 0.4061, 0.7684], ["Zr", 0.4291, 0.4984, 0.8854], ["O", 0.3093, 0.6884, 0.7938], ["O", 0.3796, 0.8235, 0.8985], ["Zr", 0.6111, 0.5601, 0.7574], ["Zr", 0.4955, 0.8315, 0.9369], ["O", 0.4844, 0.949, 0.7826], ["Zr", 0.6726, 0.1129, 0.8111], ["Zr", 0.8631, 0.6399, 0.8109], ["O", 0.4985, 0.39, 0.9094], ["Zr", 0.882, 0.172, 0.7578], ["O", 0.9706, 0.4647, 0.6655], ["O", 0.4621, 0.9558, 0.9609], ["O", 0.5568, 0.2145, 0.7169], ["O", 0.9901, 0.8858, 0.7222], ["O", 0.488, 0.9695, 0.7281], ["O", 0.4109, 0.4435, 0.7816], ["Si", 0.0601, 0.2965, 0.8202], ["O", 0.5025, 0.497, 0.961], ["O", 0.4267, 0.4745, 0.7246], ["O", 0.155, 0.8512, 0.8896], ["O", 0.5615, 0.7014, 0.7828], ["Zr", 0.846, 0.8633, 0.9376], ["O", 0.7654, 0.9337, 0.8577], ["O", 0.2543, 0.0105, 0.8397], ["Zr", 0.7602, 0.3924, 0.7446], ["O", 0.6148, 0.3294, 0.9581], ["O", 0.3571, 0.6851, 0.6704], ["O", 0.338, 0.2236, 0.9558]]}, "definitions": "The barrier for holes is the channel's valence edge less the insulator's, and that for electrons is the insulator's conduction edge less the channel's. By our own rule, the glass's valence edge passes over one filled level for every 20 anions, which in oxides usually puts it 0.2 to 0.7 eV under the highest, and with nitrogen can put it further. Its conduction edge passes over up to as many empty levels that are spread over fewer than ten atoms.", "run_times": ["r²SCAN and HSE06 on the channel's crystal (4 atoms): 11 s on 16 vCPUs (Intel Xeon).", "melt, quench and vibrations of the glass with PET-MAD, 6 runs (105 atoms): 1,976 to 2,163 s each on 4 vCPUs (AMD EPYC).", "r²SCAN relaxation of the glass in the DFT code, 6 runs (105 atoms): 172 to 545 s each on 16 vCPUs (AMD EPYC, Intel Xeon).", "levels of the glass in the DFT code, once with HSE06 and twice with dielectric-dependent PBE0, 6 runs (105 atoms): 219 to 463 s each on 16 vCPUs (AMD EPYC, Intel Xeon).", "melt and quench of the insulator on the channel with PET-MAD, 10 runs (282 atoms): 1,074 to 4,193 s each on 16 vCPUs (AMD EPYC, Intel Xeon).", "r²SCAN relaxation of the stack in the DFT code, 10 runs (372 atoms): 355 to 721 s each on 16 vCPUs (AMD EPYC, Intel Xeon)."]}